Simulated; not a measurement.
{"formula": "BaPdCuP2", "space_group": "I-4m2", "property": "plasma frequency and Fermi velocity", "method": {"name": "r²SCAN", "program": "The DFT code and BoltzTraP2 26.3.1", "known_error": "In our tests on 28 metals, its plasma frequencies missed the measured ones by 13% in the median and were mostly too high, most of all in the magnets Fe and FeSn, at 1.7 and 2.6 times the measured."}, "notes": ["BoltzTraP2 interpolated the bands from 210 irreducible k-points. The sums over the Fermi surface are at 300 K, without spin–orbit coupling. The plasma frequency is Drude's, unscreened. All electrons are taken to have one mean free path λ, which isn't calculated. Correlations that make electrons heavier are left out."], "structure": {"cell": {"a": 4.328, "c": 9.898}, "sites": [["Ba", "2a", 0, 0, 0], ["Pd", "2c", 0, 0.5, 0.25], ["Cu", "2d", 0, 0.5, 0.75], ["P", "4e", 0, 0, 0.3793]], "relaxed_in": "r²SCAN", "starting_structure": "a calculated one from the Alexandria database"}, "values": {"plasma_frequency_eV": 4.07, "rms_fermi_velocity_1e5_m_per_s": 6.59, "resistivity_times_mean_free_path_1e-16_ohm_m2": 19.7, "lowest_plasma_frequency_eV": 4.01, "highest_plasma_frequency_eV": 4.2, "resistivity_times_mean_free_path_along_best_axis_1e-16_ohm_m2": 17.9, "resistivity_times_mean_free_path_along_worst_axis_1e-16_ohm_m2": 20.7}, "ground_state": {"method": "r²SCAN", "program": "dft", "energy_above_hull_meV_per_atom": 89, "magnetic_order": "none"}, "notes_on_the_results": {"notes": ["The plasma frequency is 4.01 eV in the ab plane and 4.20 along c, with a root mean square of 4.07. On their own k-mesh, these sums have 0.27 states per eV and atom at the Fermi level.", "The resistivity times λ is 20.7 × 10⁻¹⁶ Ω m² in the ab plane and 17.9 along c, with a harmonic mean of 19.7."]}, "run_times": {"this_property": ["r²SCAN single point with band energies, 3 runs (5 atoms, 512 k-points): from 13 s (bands at 89 k-points) to 27 s (bands at 320 k-points) on 4 vCPUs (AMD EPYC), summing to 61 s.", "BoltzTraP2, band interpolation and Boltzmann transport, 2 runs (5 atoms, 3 bands): 4 s (89 irreducible k-points) and 5 s (210 irreducible k-points) on 4 vCPUs (AMD EPYC).", "Together these used 4.7 vCPU-minutes."]}}